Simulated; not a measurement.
{"formula": "LiPuF4", "space_group": "I4_1/a", "property": "magnetic ground state among collinear orders", "method": {"name": "r²SCAN+U (U = 1 eV on Pu)", "program": "dft", "known_error": "Our tests don't give its error for the magnetic order of a compound of Np or Pu, and it can choose the wrong order, or give one to a crystal that really has none."}, "notes": ["The moments are spins alone, and a site's is that within a sphere whose radius is about 0.4 of its atom's shortest bond.", "The values with spin–orbit coupling rest on a further run, with no atom moved and the spins started along c. All the others leave it out. A small change in an actinide's spin doesn't show that the coupling matters little.", "The moments on plutonium are the spins alone, without the orbital moment, which opposes the spin and is usually as large or larger. The real moments on plutonium, and their order, may be quite different, or they may vanish. With five 5f electrons plutonium's real moment is about 1 μB at most, and with six it is zero, so a larger spin here doesn't mean a larger real moment.", "With spin–orbit coupling a gap in r²SCAN+U is usually too narrow, so it needn't be nearer the real one than the gap without."], "caution": "Some of these results are doubtful; see the notes after them.", "structure": {"origin_choice": 2, "cell": {"a": 5.276, "c": 11.407}, "sites": [["Li", "4a", 0, 0.25, 0.125], ["Pu", "4b", 0, 0.25, 0.625], ["F", "16f", 0.1595, 0.0191, 0.7919]], "relaxed_in": "r²SCAN+U (U = 1 eV on Pu)", "starting_structure": "a calculated one from the Alexandria database"}, "values": {"magnetic_order": "antiferromagnetic", "kind_of_order_is_decided_in_this_method": true, "net_moment_μB_per_formula_unit": 0.0, "site_moments_μB": {"Pu": [4.45, -4.45]}, "with_spin_orbit": {"sizes_of_spin_moments_μB": {"Pu": 4.3}}, "without_it_on_the_same_k_points": {"sizes_of_spin_moments_μB": {"Pu": 4.45}}, "list_of_orders": [{"order": "the ground state's order (spins opposed in all of the Pu–Pu pairs at 3.86 Å, all at 3.89 Å, all at 3.93 Å and none at 6.81 Å)", "energy_meV_per_magnetic_atom": -4.1}, {"order": "spins opposed in half of the Pu–Pu pairs at 3.86 Å, all at 3.89 Å, all at 3.93 Å and all at 6.81 Å", "energy_meV_per_magnetic_atom": -3.4}, {"order": "spins opposed in half of the Pu–Pu pairs at 3.86 Å, all at 3.89 Å, all at 3.93 Å and none at 6.81 Å", "energy_meV_per_magnetic_atom": -3.1}, {"order": "spins opposed in all of the Pu–Pu pairs at 3.86 Å, all at 3.89 Å, none at 3.93 Å and half at 6.81 Å", "energy_meV_per_magnetic_atom": -2.9}, {"order": "parallel spins", "energy_meV_per_magnetic_atom": 0}]}, "ground_state": {"method": "r²SCAN+U", "program": "dft", "energy_above_hull_meV_per_atom": 47}, "notes_on_the_results": {"notes": ["By their coarse meshes of k-points, the list's energies can be several meV off.", "Spins are opposed in all of the Pu–Pu pairs at 3.88 Å and in none at 5.28 Å. The spins form alternating (001) layers, 2.9 Å apart.", "This is the lowest state found from 16 collinear starts. The list's distances and energies, per Pu, are from rougher runs with fewer k-points, on the structure relaxed from parallel spins. With the two compared states relaxed and with the full k-points, this state lies 4.1 meV per Pu below parallel spins. The list leaves out further states, from −2.9 up.", "An order of the f orbitals strains the crystal by up to 0.7% and shifts atoms by up to 0.05 Å, which is averaged out in the structure that is given. Before that averaging, Pu has 8 F at 2.35 to 2.44 Å.", "The electrons with a U may settle in several states, and this is the lowest that a search found in this cell. The orbitals with a U have less symmetry than the starting structure, and the atoms were free to follow. A run that starts from free atoms' orbitals, with high parallel spins, ends instead in a metal. That lies 70 meV per atom above the lowest state that a search of the orbitals finds, with both on a starting guess that a learned potential had relaxed and DFT hadn't."]}}